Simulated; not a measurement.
{"step": "the O vacancy + H₂ → 2 H on its cations", "site": "a vacancy of O", "place": "0.7 Å into the amorphous HfO₂ from interface 2, amorphous InGaZnO₄ over amorphous HfO₂", "stack": "amorphous HfO₂ on amorphous InGaZnO₄", "series": ["the reactions of one O vacancy (at O204, a vacancy of O) in a stack of amorphous HfO₂ on amorphous InGaZnO₄, by the reagent", "the step the O vacancy + H₂ → 2 H on its cations, at the O vacancy of amorphous HfO₂ in a stack of amorphous HfO₂ on amorphous InGaZnO₄, by its depth at interface 2, amorphous InGaZnO₄ over amorphous HfO₂", "the O vacancy + H₂ → 2 H on its cations, at the vacancy that O204 leaves in a stack of amorphous HfO₂ on amorphous InGa₃Zn₂O₈, and in stacks made from the same glass, by the channel's share of In among In and Ga"], "model": "The clean cell has 260 atoms and is 11.0 × 11.0 Å in the plane. It repeats 14 Å of amorphous InGaZnO₄ and 12 Å of amorphous HfO₂, with no vacuum. The periodic stack has 14 Å of amorphous InGaZnO₄ and 12 Å of amorphous HfO₂, with two abrupt interfaces and no hydrogen. Both glasses were melted and quenched together, with walls to keep their cations from mixing, on the learned potential NEP89, and then annealed on the learned potential PET-MAD, while a restraint kept the layers from polarising along the normal. This one was chosen from 8 that r²SCAN relaxed, by their energies, gaps, built-in fields and odd coordinations. r²SCAN aged it by keeping whichever of 280 local disturbances lowered it, and relaxed its atoms and its period at a fixed area. It is one model of many possible local structures.", "method": "Plane-wave PAW DFT in our DFT code, with waves that fade out about a cutoff of 510 eV and end at 561, the one k-point (¼, ¼, ¼) and 0.01 eV of Gaussian smearing. A model of springs sketched routes for this step, with its possible partners and the sides from which they meet. A learned potential followed those, and proposed 2 routes. The meta-GGA r²SCAN took a single point at each one's top, and relaxed the ends of each, with all atoms free in a fixed lattice. It ran a climbing-image nudged elastic band of five inner images on 1 of them. The screened hybrid HSE06 then relaxed that route's ends and band again. The values in the double range-separated hybrid HISS are single points on HSE06's structures. The values in r²SCAN+rVV10 and the GGA RPBE are single points on r²SCAN's structures. The periodic images of each stage's fitted dipole are removed by this study's own model of layered dielectrics. Every functional's start, top and end were solved with a search for lower electronic states. This is one step at one site of one model, and another mechanism can be lower. The energies have no vibrations, tunnelling or temperature.", "known_errors": "Against 10 measured activation energies of H₂'s reaction with dangling bonds and of the H's loss, with zero-point terms, HSE06 was 0.35 eV off on average (16% of their size). That missed our marks, but beat predicting no change between like cases. The others' mean misses were: HISS 0.36 eV (17%), r²SCAN 0.39 eV (18%). At the Si and Ge of a channel, its barriers counted from H₂ in the gas were on average 0.33 eV too low (21%), and its energies to free an H atom 0.48 eV too high (18%). Some of the measured barriers count from H₂ dissolved in the oxide, which could move that first error by 0.1 eV (6%) either way. Those are all in Si, SiGe, SiC or SiO₂, and no other material's, passivant's or step's energy was checked. In 162 cases drawn at random, a wider search from another seed found a top over 0.1 eV lower in r²SCAN for 11, by up to 1.05 eV (65% of its barrier). In 124 cases, VASP's r²SCAN barrier on the same structures differed by 0.01 eV on average (0.9%). A site alone was relaxed once from the clean stack's structure, with no search for lower forms. ", "notes": ["In HSE06, HISS, r²SCAN, r²SCAN+rVV10 and RPBE the start has two electrons in the stack's own bands, or on atoms further from the site. Its energy then may depend on this thin cell, so no barrier or reaction energy uses it.", "In r²SCAN, r²SCAN+rVV10 and RPBE the top is lower with more unpaired spins than the path had, and has that state's energy, without a relaxation of its own."], "conventions": "The reaction energy is the end's less the start's. Each is this route's own local minimum, with the reactants or the products side by side, and their lowest form can lie well under it. Atoms keep their numbers in the clean stack, but for added ones and the site's own H, which follow those, and z runs across the layers. Each near atom is given in one periodic image, so a bond may cross the cell's edge. An IAO charge is an atom's charge in our DFT code's intrinsic atomic orbitals.", "bonds_in_HSE06": {"broken": ["In39–O102", "Zn49–O215", "Zn52–O220", "Zn53–O98", "H261–H262"], "formed": ["In39–H262", "Zn52–O96", "Zn53–O67", "Zn53–H261", "Hf145–H261", "Hf162–H261"]}, "reverse_barrier_eV": {"HSE06": 1.23, "HISS": 1.62, "r²SCAN": 0.97, "r²SCAN+rVV10": 0.94, "RPBE": 0.72}, "eV over the neutral site alone and H₂ in the gas": {"top": {"HSE06": 1.09, "HISS": 1.27, "r²SCAN": 0.81, "r²SCAN+rVV10": 0.68, "RPBE": 1.28}, "end": {"HSE06": -0.15, "HISS": -0.36, "r²SCAN": -0.16, "r²SCAN+rVV10": -0.27, "RPBE": 0.56}}, "paths": {"HSE06": {"distance_along_it_angstrom": [0.0, 0.05, 1.08, 1.68, 2.16, 2.79, 3.3], "uncorrected_energy_eV": [0.0, 0.0, 0.48, 1.07, 0.49, -0.08, -0.17], "lengths_angstrom": {"In39–O102": [2.41, 2.4, 2.76, 2.87, 2.91, 3.09, 3.27], "In39–H262": [2.49, 2.49, 2.32, 1.94, 1.71, 1.7, 1.71], "Zn49–O215": [2.14, 2.14, 2.21, 2.28, 2.3, 2.37, 2.52], "Zn52–O96": [2.44, 2.44, 2.16, 2.12, 2.11, 2.11, 2.09], "Zn52–O220": [2.22, 2.22, 2.67, 2.74, 2.74, 2.78, 2.87], "Zn53–O67": [2.93, 2.94, 2.83, 2.74, 2.67, 2.48, 2.22], "Zn53–O98": [2.01, 2.01, 2.05, 2.18, 2.35, 2.67, 2.9], "Zn53–H261": [2.22, 2.21, 2.16, 2.03, 1.85, 1.72, 1.7], "Zn53–H262": [2.15, 2.15, 2.38, 2.48, 2.54, 2.5, 2.58], "Hf145–H261": [2.73, 2.74, 2.57, 2.47, 2.26, 2.13, 2.14], "Hf162–H261": [2.94, 2.95, 2.59, 2.5, 2.36, 2.23, 2.21], "H261–H262": [0.75, 0.75, 0.75, 0.92, 1.47, 2.05, 2.23]}}, "r²SCAN": {"distance_along_it_angstrom": [0.0, 0.47, 1.08, 1.58, 2.05, 2.57, 3.06], "uncorrected_energy_eV": [0.0, 0.08, 0.51, 1.2, 0.66, 0.28, 0.22], "lengths_angstrom": {"In39–O102": [2.4, 2.46, 2.68, 2.75, 2.85, 3.07, 3.24], "In39–H262": [2.48, 2.45, 2.23, 1.88, 1.7, 1.71, 1.72], "Zn49–O215": [2.14, 2.16, 2.23, 2.29, 2.33, 2.39, 2.54], "Zn52–O96": [2.42, 2.25, 2.17, 2.14, 2.13, 2.11, 2.09], "Zn52–O220": [2.24, 2.45, 2.63, 2.67, 2.7, 2.76, 2.89], "Zn53–O67": [2.9, 2.85, 2.69, 2.59, 2.55, 2.42, 2.2], "Zn53–O98": [2.01, 2.02, 2.14, 2.34, 2.49, 2.71, 2.91], "Zn53–H261": [2.21, 2.22, 2.09, 1.89, 1.76, 1.7, 1.68], "Zn53–H262": [2.15, 2.17, 2.34, 2.4, 2.46, 2.47, 2.54], "Hf145–H261": [2.73, 2.62, 2.59, 2.45, 2.21, 2.12, 2.13], "Hf162–H261": [2.96, 2.73, 2.59, 2.48, 2.33, 2.23, 2.21], "H261–H262": [0.75, 0.75, 0.75, 1.02, 1.59, 2.08, 2.24]}}}, "hydrogen's_vibrations_in_r²SCAN": {"moving_atoms_with_all_others_held": ["H261", "H262"], "harmonic_modes_per_cm": {"start": [311, 458, 509, 630, 799, 4194], "top": ["129i", 582, 662, 903, 1009, 1155], "end": [642, 656, 875, 1051, 1520, 1826], "H₂ in the gas": [4437]}, "zero_point_energy_to_add_eV": {"barrier": {"H": -0.161, "D": -0.114}, "top_over_H₂_in_the_gas": {"H": -0.01, "D": -0.01}, "reverse_barrier": {"H": -0.14, "D": -0.099}, "reaction_energy": {"H": -0.021, "D": -0.015}}}, "rates": {"about": "Estimates as (kT/h) exp(−barrier/kT), with any zero-point term above, and with no entropy or tunnelling. They are for atoms that already lie as at that end, so the supply of a reactant isn't in them. A barrier under 0.15 eV has none, nor has a path with no top between its ends, or an end that is held or that lies over a dip. The isotope ratio is from the harmonic partition functions of the modes above. An error of 0.1 eV is a factor of 18 at 125 °C, and of 6 at 400 °C.", "reverse at 125 °C": {"log10_per_second": {"HSE06": -0.9, "HISS": -5.8, "r²SCAN": 2.4, "r²SCAN+rVV10": 2.8, "RPBE": 5.6}, "spread_in_decades": 11.4, "rate_over_that_with_D_for_every_moving_H": 3.2}, "reverse at 400 °C": {"log10_per_second": {"HSE06": 5.0, "HISS": 2.1, "r²SCAN": 6.9, "r²SCAN+rVV10": 7.2, "RPBE": 8.8}, "spread_in_decades": 6.7, "rate_over_that_with_D_for_every_moving_H": 2.0}}, "electrons_in_HSE06": {"gap of amorphous InGaZnO₄, eV": 2.62, "start": {"iao_charges": {"H261": 0.01, "H262": 0.02, "Zn53": 1.49, "Hf145": 1.55, "Hf162": 1.54}}, "top": {"iao_charges": {"H261": -0.19, "H262": 0.0, "Zn53": 1.49, "Hf145": 1.53, "Hf162": 1.52}, "localised orbitals over the valence edge of amorphous InGaZnO₄": [{"eV": 3.07, "spin": "both", "filling": 1.0, "largest_shares": {"In39": 0.2, "H262": 0.13, "H261": 0.11, "O70": 0.05}}]}, "end": {"iao_charges": {"H261": -0.42, "H262": -0.21, "Zn53": 1.49, "Hf145": 1.51, "Hf162": 1.51}, "localised orbitals over the valence edge of amorphous InGaZnO₄": [{"eV": 0.98, "spin": "both", "filling": 1.0, "largest_shares": {"H262": 0.36, "O102": 0.12, "In39": 0.08, "O225": 0.06}}]}}, "ends_in_HSE06": {"start": [{"atom": "H261", "bonds_angstrom": {"H262": 0.753}}, {"atom": "H262", "bonds_angstrom": {"H261": 0.753}}, {"atom": "Zn53", "bonds_angstrom": {"O110": 1.88, "O94": 1.918, "O98": 2.008, "O99": 2.191}, "bond_angles_degrees": [78.0, 89.7, 90.5, 106.9, 133.9, 134.5]}, {"atom": "Hf145", "bonds_angstrom": {"O184": 2.001, "O224": 2.053, "O258": 2.067, "O219": 2.078, "O225": 2.15, "O67": 2.223}}, {"atom": "Hf162", "bonds_angstrom": {"O256": 1.98, "O125": 2.055, "O219": 2.061, "O247": 2.081, "O99": 2.146, "O106": 2.47}}], "end": [{"atom": "H261", "bonds_angstrom": {"Zn53": 1.697, "Hf145": 2.136, "Hf162": 2.205}, "bond_angles_degrees": [113.4, 116.0, 119.5]}, {"atom": "H262", "bonds_angstrom": {"In39": 1.711}}, {"atom": "Zn53", "bonds_angstrom": {"H261": 1.697, "O110": 1.923, "O94": 1.956, "O67": 2.221}, "bond_angles_degrees": [78.8, 79.8, 99.4, 113.4, 121.3, 124.1]}, {"atom": "Hf145", "bonds_angstrom": {"O184": 2.027, "O225": 2.106, "O219": 2.108, "O224": 2.111, "O258": 2.12, "H261": 2.136, "O67": 2.381}}, {"atom": "Hf162", "bonds_angstrom": {"O256": 2.012, "O125": 2.073, "O247": 2.077, "O219": 2.121, "H261": 2.205, "O99": 2.211, "O106": 2.401}}]}, "near_atoms_in_HSE06_angstrom": {"start": {"H262": [-0.61, 0.12, 0.01], "H261": [-0.18, 0.63, -0.34], "In39": [1.24, -1.4, 0.7], "O225": [2.06, -0.06, -0.81], "Zn53": [-2.15, 1.61, -0.1], "O125": [-0.55, -2.18, -0.32], "O110": [-1.28, 2.07, 1.5], "Hf162": [-1.38, -1.44, -2.05], "O107": [1.89, 2.19, 0.59], "Hf145": [1.45, 1.17, -2.47], "O96": [-1.83, -0.94, 1.97], "Ga13": [0.54, 2.12, 2.0], "O102": [0.79, 0.26, 2.38], "O99": [-2.83, -0.28, -0.97], "O219": [0.02, -0.25, -2.99], "O67": [0.19, 2.71, -1.49], "Zn49": [-2.19, 0.76, 2.79], "O70": [0.84, -2.63, 2.37], "Zn52": [-0.15, -0.91, 3.73], "O94": [-2.47, 2.51, -1.77], "O106": [0.04, -3.38, -2.63], "O224": [2.78, 2.66, -2.04], "O258": [2.98, 0.0, -3.22], "O184": [0.65, 2.3, -3.91], "O98": [-4.07, 2.19, 0.09], "O256": [-2.36, -3.16, -2.14], "Zn44": [-1.45, 4.17, 1.37], "O247": [-2.29, -1.06, -3.88], "Hf148": [-4.6, 0.91, -1.58], "O215": [-1.66, -0.07, 4.7], "O220": [1.75, -0.77, 4.89]}, "top, those over 0.1 Å from the start": {"H262": [0.0, 0.0, 0.0], "H261": [-0.34, 0.4, -0.76], "O225": [2.27, 0.03, -0.87], "Zn53": [-1.94, 1.53, -0.25], "O125": [-0.73, -2.4, -0.34], "Hf145": [1.37, 1.13, -2.38], "O96": [-1.88, -1.01, 2.11], "O102": [0.71, 0.47, 2.88], "O219": [0.08, -0.36, -3.09], "O67": [0.15, 2.82, -1.48], "Zn49": [-2.23, 0.81, 2.7], "O70": [0.81, -2.74, 2.44], "Zn52": [-0.38, -0.96, 3.61], "O215": [-1.77, -0.05, 4.76], "O220": [1.98, -0.87, 5.0]}, "end, those over 0.1 Å from the start": {"H262": [0.2, -0.04, 0.9], "H261": [-0.32, 0.35, -1.24], "In39": [1.19, -1.4, 0.58], "O225": [2.26, -0.01, -0.84], "Zn53": [-1.37, 1.46, -0.49], "O125": [-0.62, -2.35, -0.34], "O110": [-1.22, 2.02, 1.34], "Hf162": [-1.27, -1.45, -2.09], "Hf145": [1.32, 1.07, -2.39], "O96": [-1.94, -1.01, 2.14], "O102": [0.65, 0.59, 3.12], "O219": [0.19, -0.48, -3.28], "O67": [0.1, 2.86, -1.42], "Zn49": [-2.27, 0.85, 2.52], "Zn52": [-0.44, -0.92, 3.6], "O184": [0.57, 2.27, -3.84], "O98": [-4.07, 2.32, 0.11], "Hf148": [-4.45, 0.96, -1.47], "O215": [-1.8, -0.07, 4.81], "O220": [2.07, -0.9, 5.0]}}, "run_times": ["r²SCAN relaxation in our DFT code (260 atoms): 120 s on 16 vCPUs (AMD EPYC).", "r²SCAN single point with a search for lower states in our DFT code, 6 runs (259 to 261 atoms): 162 to 1,102 s each on 32 vCPUs (AMD EPYC, Intel Xeon).", "sketches of the reaction's routes from a model of springs: 6 s on 2 vCPUs (AMD EPYC).", "searches for saddles and their ends with a learned potential, and not DFT (261 atoms): 68 s on one shared H100.", "r²SCAN single point in our DFT code, 2 runs (261 atoms): 103 to 143 s each on 16 vCPUs (AMD EPYC, Intel Xeon).", "r²SCAN relaxation of a reaction's end in our DFT code, 5 runs (259 to 261 atoms): 152 to 495 s each on 16 vCPUs (AMD EPYC, Intel Xeon).", "r²SCAN elastic band in our DFT code (261 atoms): 808 s on 32 vCPUs (AMD EPYC).", "HSE06 relaxation in our DFT code (260 atoms): 395 s on 32 vCPUs (AMD EPYC).", "HSE06 single point with a search for lower states in our DFT code (260 atoms): 70 s on one H100.", "HSE06 relaxation of a reaction's end in our DFT code, 3 runs (259 to 261 atoms): 20 to 25 s each on one H200.", "HSE06 elastic band in our DFT code (261 atoms): 209 s on one H200.", "HSE06 single point with a search for lower states in our DFT code, 5 runs (259 to 261 atoms): 60 to 85 s each on one H200.", "HISS single point with a search for lower states in our DFT code, 6 runs (259 to 261 atoms): 78 to 155 s each on one H200.", "RPBE single point with a search for lower states in our DFT code, 6 runs (259 to 261 atoms): 87 to 707 s each on 32 vCPUs (AMD EPYC, Intel Xeon).", "r²SCAN+rVV10 single point with a search for lower states in our DFT code, 6 runs (259 to 261 atoms): 98 to 624 s each on 32 vCPUs (AMD EPYC, Intel Xeon).", "r²SCAN displacements of hydrogen in our DFT code, 3 runs (261 atoms): 506 to 947 s each on 16 vCPUs (AMD EPYC, Intel Xeon)."]}